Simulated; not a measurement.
{"formula": "IrPt3", "space_group": "R-3m", "property": "optical response and colour of a metal", "method": {"name": "r²SCAN", "program": "dft", "known_error": "In our tests on 21 metals, its reflectance near 633 nm missed the measured one by 4 percentage points in the median, but by 19 to 28 in copper, TiN and AuAl₂, and in an earlier test by 38 in VN."}, "notes": ["The spectrum is that of independent particles, without local fields or spin–orbit coupling. The free electrons' damping isn't calculated, but taken as 0.1 eV. The transitions between bands are smeared by 0.1 eV, and their lifetimes, which would smooth peaks and dips, are left out.", "A reflectance is a flat surface's at normal incidence, and the colour is that of its mirror reflection in daylight. They and ε are means over polarisations. The film is free-standing and has that mean ε, and the sunlight is AM1.5G. The sphere is far smaller than the wavelength, and a value for a range is a mean over photon energy.", "The lowest plasmon is taken as the first energy at which ε₁ rises through zero with an ε₂ under 2, or under 5 if that zero is sharp."], "caution": "The crystal's structure or ground state is in some doubt; see the notes after the results.", "structure": {"cell": {"a": 2.777, "c": 26.973}, "sites": [["Ir", "3a", 0, 0, 0], ["Pt", "3b", 0, 0, 0.5], ["Pt", "6c", 0, 0, 0.2519]], "relaxed_in": "r²SCAN", "starting_structure": "a calculated one from the Alexandria database"}, "values": {"unscreened_plasma_energy_of_free_electrons_eV": 7.49, "least_unscreened_plasma_energy_over_polarisations_eV": 7.0, "polarisation_of_plasmon_and_onset": "none, as they are those of the mean ε", "lowest_plasmon_eV": null, "interband_onset_eV": null, "reflectance_percent": {"450 nm": 74, "550 nm": 77, "633 nm": 78, "650 nm": 78}, "permittivity_at_633_nm": {"ε1": -26, "ε2": 26}, "interband_ε2": {"0.5 eV": 234, "0.75 eV": 103, "1 eV": 58, "1.25 eV": 40, "1.5 eV": 30, "2 eV": 24, "3 eV": 12, "5 eV": 4.6}, "plasmonic_quality_−ε1/ε2_at_633_nm": 1.0, "colour_CIELAB": {"L*": 90, "a*": 0, "b*": 3, "C*": 3}, "sunlight_absorbed_by_an_opaque_piece_percent": 18, "daylight_through_a_10_nm_film_percent": 14, "width_of_hyperbolic_range_eV": 0.0, "absorption_of_a_small_sphere_in_water_um2_per_um3": {"400 to 700 nm": 9.3, "700 to 1350 nm": 1.6}, "mean_interband_ε2_from_800_to_2500_nm": 78}, "ground_state": {"method": "r²SCAN", "program": "dft", "energy_above_hull_meV_per_atom": 40, "magnetic_order": "none"}, "notes_on_the_results": {"notes": ["The free electrons' plasma energy is 7.49 eV (7.7 across c and 7.0 along c). The mean ε₁ first rises through zero at 6.68 eV, but with an ε₂ of 3.1 that is too damped to count as a plasmon. With such a loss a zero counts only if its width is under a fifth of its energy, and this one's width is 2.19 eV. The mean ε has no plasmon up to 24 eV.", "The mean ε₂ of the transitions between bands is already over 1 at 0.3 eV, the lowest energy that is looked at, so no onset is given.", "At 633 nm, depending on the polarisation, it reflects 77% across c and 81% along c, a contrast of 4 points.", "The absorption of a small sphere of it in water has no strong, clear peak between 0.5 and 5 eV, but rises to 112 μm² per μm³ by 5 eV. The sphere's plasmon needs ε₁ near −3.5 and a small ε₂.", "From 6.65 eV to 6.72 eV, ε₁ is negative for one polarisation and positive for another. But to count as hyperbolic it has to be larger in size than ε₂ in both, and no such range is 0.05 eV wide. Within that stretch it comes nearest at 6.69 eV, where ε is 0.11 + 3.1i across c and −0.10 + 3.0i along c.", "The remaining notes are on the crystal's structure and ground state.", "Another structure of this formula, one from Alexandria in space group P4/nmm, lies 29 meV per atom below the crystal."]}, "run_times": {"this_property": ["r²SCAN single point with independent-particle optics (4 atoms, 1,024 k-points, 80 bands, k·p interpolation between the k-points): 46 s on 4 vCPUs (AMD EPYC)."]}}